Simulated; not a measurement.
{"formula": "P", "space_group": "R-3m", "property": "orbital make-up of the electronic states", "method": {"name": "r²SCAN+rVV10, with Löwdin's projections of the states", "program": "our DFT code", "known_error": "In our tests on 61 crystals, our DFT code and VASP agreed within 0.05 eV on a centre and 1 point on a share nine times in ten, but another choice of orbitals often changes a share by 10 to 60% of itself, and typically moves a centre by 0.1 eV, or by 0.3 for an early metal's d and 0.7 for a metal's p."}, "notes": ["Our DFT code projects the states on free atoms' orbitals, made orthogonal by Löwdin's method, and our own script averages over energy, so counts and shares are approximate.", "A shell's centre is the mean energy of the middle 80% of its filled states, over all its element's atoms, and its marks are the means around their 10% and 90% points. Its count includes its share of the bonds, so a formally empty shell has one too.", "Energies are from the Fermi level, and states are counted down to −17 eV. A shell may have gaps between its marks, so its centre is a mean and needn't be a level. Weight in a distant band can pull a mark far out, and the centre too.", "Densities of states are of both spins, and are converged to about 5%, except beside narrow peaks and in dips. Those at the Fermi level are averaged over about 0.1 eV, so beside a steep edge they take in its tail.", "The rest of the states lies in shells that aren't named, such as most elements' outer s, or in no orbital, as between the atoms."], "values": {"filled_shells": {"P 3p": {"electrons_per_atom": 3.3, "centre_eV": -5.78, "lower_mark_eV": -12.1, "upper_mark_eV": -2.1}}, "states_at_the_fermi_level_per_eV_per_atom": 0.13, "mean_states_per_eV_per_atom_in_ranges_from_the_fermi_level": {"−1.5 to 0 eV": 0.15, "−0.3 to 0 eV": 0.075, "0 to 0.3 eV": 0.22, "0 to 1.5 eV": 0.53}, "shares_at_the_fermi_level_percent": {"P 3p": 75, "the rest": 25}, "states_at_the_fermi_level_per_eV_per_atom_of_its_element": {"P 3p": 0.095}}, "structure": {"cell": {"a": 3.461, "c": 9.13}, "sites": [["P", "6c", 0, 0, 0.2292]], "relaxed_in": "r²SCAN+rVV10", "starting_structure": "a calculated one from the Materials Project"}, "ground_state": {"method": "r²SCAN+rVV10", "program": "our DFT code", "energy_above_hull_meV_per_atom": 59, "magnetic_order": "none"}, "notes_on_the_results": {"notes": ["Within 1.5 eV of the Fermi level the density of states, per eV and atom and averaged over about 0.1 eV, is highest (0.72) at +1.35 eV. Within 1.5 eV of the Fermi level it is lowest (0.074) at −0.25 eV.", "The remaining notes are on the crystal's structure and ground state.", "The crystal lies 59 meV per atom above another structure of this formula, in space group P2/c."]}, "run_times": {"this_property": ["Our DFT code, r²SCAN+rVV10 single point with density of states (2 atoms, 12×12×12 k-mesh, 23×23×23 k-mesh for the density of states): 15 s on 4 vCPUs (Intel Xeon)."]}}